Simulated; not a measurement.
{"formula": "YbAg3Cl6", "space_group": "P-1", "property": "magnetic ground state among collinear orders", "method": {"name": "r²SCAN+rVV10", "program": "dft", "known_error": "On compounds of Ce, Yb and the actinides in our tests, it told rightly whether a magnet has a net moment or is an antiferromagnet in 29 of 41, and gave moments to 30 of 43 that have no magnetic order. Its competing phases and elements may have used any of our builds. Put on one zero, their energies agreed within 0.13 meV per atom in nine of ten, but about one magnetic run in fifty ended in another state."}, "notes": ["The moments are spins alone, and a site's is that within a sphere whose radius is about 0.4 of its atom's shortest bond.", "A label such as Ag1 counts that element's sites, in the structure's order.", "The values with spin–orbit coupling rest on a further run, with no atom moved and the spins started along c. All the others leave it out.", "r²SCAN binds trivalent Yb too weakly, by about 0.6 eV for each Yb atom beyond its usual error, and divalent YbCl₂ by 0.4, in our tests against measurement. It also puts Yb's filled 4f levels too high, which narrows the gap of a compound of divalent Yb or closes it.", "Beside the open 4f shell of trivalent Ce, Eu or Yb, the gap in r²SCAN+rVV10 usually opens at the 4f levels, and was 4 to 8 times too narrow in our tests on five oxides."], "caution": "Some of these results are doubtful; see the notes after them.", "structure": {"cell": {"a": 6.782, "b": 6.743, "c": 7.159, "alpha": 63.16, "beta": 90.77, "gamma": 60.27}, "sites": [["Ag", "1a", 0, 0, 0], ["Ag", "2i", 0.307, 0.3907, 0.9162], ["Yb", "1f", 0.5, 0, 0.5], ["Cl", "2i", 0.1104, 0.149, 0.2487], ["Cl", "2i", 0.2609, 0.1369, 0.7524], ["Cl", "2i", 0.3973, 0.4857, 0.2472]], "relaxed_in": "r²SCAN+rVV10", "starting_structure": "a calculated one from the Alexandria database"}, "values": {"magnetic_order": "antiferromagnetic", "kind_of_order_is_decided_in_this_method": true, "net_moment_μB_per_formula_unit": 0.0, "site_moments_μB": {"Ag1": [0.04, -0.04], "Yb": [0.74, -0.74]}, "with_spin_orbit": {"sizes_of_spin_moments_μB": {"Yb": 0.66}}, "without_it_on_the_same_k_points": {"sizes_of_spin_moments_μB": {"Yb": 0.74}}, "list_of_orders": [{"order": "the ground state's order (spins opposed in all of the Yb–Yb pairs at 6.74 Å, half at 6.79 Å, none at 7.16 Å and all at 7.24 Å)", "energy_meV_per_magnetic_atom": -2.7}, {"order": "spins opposed in all of the Yb–Yb pairs at 6.74 Å, half at 6.79 Å, none at 7.16 Å and none at 7.24 Å", "energy_meV_per_magnetic_atom": -2.4}, {"order": "spins opposed in all of the Yb–Yb pairs at 6.74 Å, half at 6.79 Å, all at 7.16 Å and none at 7.24 Å", "energy_meV_per_magnetic_atom": -2.2}, {"order": "spins opposed in all of the Yb–Yb pairs at 6.74 Å, half at 6.79 Å, all at 7.16 Å and all at 7.24 Å", "energy_meV_per_magnetic_atom": -1.6}, {"order": "parallel spins", "energy_meV_per_magnetic_atom": 0}]}, "ground_state": {"method": "r²SCAN+rVV10", "program": "dft", "energy_above_hull_meV_per_atom": 4}, "notes_on_the_results": {"notes": ["By their coarse meshes of k-points, the list's energies can be several meV off.", "Spins are opposed in all of the Yb–Yb pairs at 6.74 Å and in half at 6.79 Å. The spins form alternating (010) layers, 5.0 Å apart. With its spins parallel, the net moment is 1.00 μB per formula unit, which counts the spin outside the spheres too.", "This is the lowest state found from 18 collinear starts. The list's distances and energies, per Yb, are from rougher runs with fewer k-points, on the structure relaxed from parallel spins. With the full k-points, and relaxed only where that promised a gain, this state lies 2.7 meV per Yb below parallel spins. Relaxing this order promised next to no gain, so its structure is the one to which the parallel start relaxed. The list leaves out further states, from −0.6 up."]}}